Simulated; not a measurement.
{"subject": "a clean grain boundary", "material": "Rh (fcc)", "boundary": "Σ5 (210)[001] symmetric tilt boundary", "method": "Plane-wave PAW DFT in our DFT code, at 0 K, without vibrations or spin–orbit coupling. The cell is a periodic bicrystal of 30 atoms, with two equivalent boundaries about 13 Å apart. r²SCAN relaxed its atoms (to 0.01 eV/Å, from a shaken start in place of the program's test for saddles) and its third vector, with the other two held at r²SCAN's bulk lattice. The boundary's energy is the bicrystal's excess over the perfect crystal, on the same k-points in the plane. The work of separation is the energy to part one boundary into two faces in the same repeat, so it has no plastic work and no larger reconstruction. The faces are as the cut leaves them, and may keep part of the boundary. r²SCAN relaxed the faces on a coarser mesh, and their energy is on the bicrystal's. The values in PBEsol and RPBE are single points on r²SCAN's structures, scaled evenly to each method's own bulk volume. The bicrystal's mesh has 210 k-points, a Gaussian smearing of 0.15 eV is extrapolated to none, and the smooth cutoff's middle is 450 eV in r²SCAN, 450 eV in PBEsol and 450 eV in RPBE. The search for lower electronic states was on for these energies.", "search": "Potentials only proposed the structures. 1,798 trials, many with annealing, varied the grains' slide and the boundary's number of atoms, in repeats of up to 6 coincidence cells. Most ran on the learned potential NEP89, and the learned potential PET-MAD ranked the best. The first two searches, which were independent, ended on the same energy. r²SCAN relaxed 3 candidates, and this is the lowest that ended soundly, or the simplest within 0.003 J/m² plus 0.7% of it. The cut is the weakest that the potential found among 11 flat and wavy ones.", "lab_check": "This sort missed its lab check, of clean boundaries in metals. The median of three of our higher-energy boundaries stood for a polycrystal. The energies were measured hot, and ours are at 0 K. Works of separation are unchecked.", "our_tests": "These are of samples from all our crystals. Of 62 boundaries searched again, about three times as long and from other seeds, 4 fell by 3 to 5% in energy and no other by over 1%. In 30, grains 1.7 times as thick changed the energy by 1.3% on average (at most 6.5%), and the excess volume by 0.03 Å (10% of its mean). Relaxing 13 again, with no symmetry and the program's own tolerances and test for saddles, left 12 within 0.5%, while one grain of the other transformed. On six, VASP's r²SCAN was within 3% of our DFT code's in the work of separation, and in the energy within 4%, or 0.003 J/m² for a twin of 0.02.", "geometry": {"relation": "The upper grain is the lower one turned by 180° about the boundary's normal.", "disorientation_deg": 36.9, "lower_grain's_directions": {"x": "[001]", "y": "[1-20]"}, "r²SCAN_lattice_constants_A": [3.801, 3.801, 3.801], "in_series": ["symmetric tilt about [001], at 53.1° (the tilt angle, which is 0° on (100))", "symmetric tilt about [11-2], at 101.5° (the tilt angle, which is 0° on (1-10))", "the misorientation of the (310) twin, on other planes through [001], at 45.0° (the plane's inclination to (310))"]}, "boundary_energy_J_m2": {"r²SCAN": 1.457, "PBEsol": 1.627, "RPBE": 1.318}, "work_of_separation_J_m2": {"r²SCAN": 4.15, "PBEsol": 4.48, "RPBE": 3.26}, "agreement": "The methods agree on the sign of the boundary's energy, and span 21% of r²SCAN's value. The methods agree on the sign of the work of separation, and span 29% of r²SCAN's value.", "r²SCAN_form": {"about": "A bond joins atoms within 3.24 Å. An atom is disturbed if its nearest shells, of twelve or more atoms, lie, as a root mean square, over a tenth of the shortest bond from their places in either grain. A hole's radius is the distance from its middle to the nearest nucleus. Counts are for one boundary.", "excess_volume_A3_per_A2": 0.38, "repeat_in_coincidence_cells": 1, "repeat's_area_A2": 16.1, "the_boundary's_plane_is": "no mirror or glide plane", "disturbed_atoms_per_nm2": 31.0, "net_bonds_missing_per_nm2": 18.6, "bonds_cut_in_separation_per_nm2": 43.3, "shortest_distances_A": {"bicrystal": {"Rh–Rh": 2.37}, "bulk": {"Rh–Rh": 2.69}}, "roomiest_hole's_radius_A": {"bicrystal": 2.2, "bulk": 1.9}}, "r²SCAN_sites": {"about": "The 5 most disturbed of the boundary's unlike sites, and then the bulk's.", "columns": ["element", "height_over_the_boundary_A", "in_each_repeat", "bonds", "shortest_bond_A", "mean_bond_A", "voronoi_volume_A3", "bader_charge_e"], "rows": [["Rh", -0.03, 1, 12, 2.76, 2.81, 16.2, -0.03], ["Rh", 1.15, 1, 10, 2.37, 2.64, 14.3, -0.01], ["Rh", -1.22, 1, 10, 2.37, 2.65, 14.4, -0.01], ["Rh", 1.79, 1, 11, 2.6, 2.71, 15.0, 0.0], ["Rh", -1.87, 1, 11, 2.61, 2.7, 15.0, 0.0], ["Rh", "bulk", null, 12, 2.69, 2.69, 13.7, 0.0]]}, "r²SCAN_other_forms": [{"repeat_in_coincidence_cells": 2, "boundary_energy_J_m2": 1.739, "excess_volume_A3_per_A2": 0.33}], "r²SCAN_structure": {"about": "The relaxed bicrystal, in Cartesian Å. One boundary lies at z = 13.12, and the other at about 0.", "cell": [[3.801, 0.0, 0.0], [-1.9, 4.249, 0.0], [0.0, 0.0, 26.248]], "atoms": ["Rh 0.95 2.61 1.15", "Rh 2.85 0.88 1.79", "Rh -0.95 3.43 2.70", "Rh 0.95 1.71 3.58", "Rh 2.85 0.03 4.38", "Rh -0.95 2.57 5.25", "Rh 0.95 0.88 6.13", "Rh 0.95 3.44 6.91", "Rh 2.85 1.74 7.80", "Rh 0.95 0.04 8.67", "Rh 0.95 2.60 9.46", "Rh 2.85 0.88 10.35", "Rh -0.95 3.42 11.25", "Rh 0.95 1.70 11.90", "Rh 0.95 4.23 13.09", "Rh 0.95 1.64 14.27", "Rh -0.95 3.37 14.91", "Rh 2.85 0.82 15.82", "Rh 0.95 2.54 16.70", "Rh -0.95 4.22 17.50", "Rh 2.85 1.68 18.37", "Rh 0.95 3.37 19.25", "Rh 0.95 0.81 20.03", "Rh -0.95 2.51 20.92", "Rh 0.95 4.21 21.79", "Rh 0.95 1.65 22.58", "Rh -0.95 3.37 23.47", "Rh 2.85 0.83 24.38", "Rh 0.95 2.55 25.03", "Rh 0.95 0.02 26.21"]}, "notes_on_the_results": {"doubts": ["In r²SCAN the cleaved cell is spin-polarised."]}, "run_times": ["search for the boundary's low forms, on the learned potential NEP89 (in LAMMPS) and the learned potential PET-MAD, 2 runs: 500 to 585 s each on 16 vCPUs (AMD EPYC).", "r²SCAN relaxation of the bulk, in our DFT code (1 atoms): 15 s on 16 vCPUs (AMD EPYC).", "r²SCAN relaxation of one form of the boundary, with single points of it and of the perfect crystal, in our DFT code, 2 runs (28 to 30 atoms): 140 to 147 s each on 8 vCPUs (AMD EPYC).", "r²SCAN relaxation of one form of the boundary, with single points of it and of the perfect crystal, in our DFT code (58 atoms): 226 s on 16 vCPUs (AMD EPYC).", "search for the boundary's lowest vacancy and self-interstitial, on the search's potentials (150 atoms): 163 s on 16 vCPUs (AMD EPYC).", "r²SCAN relaxation of the boundary's supercell, in our DFT code, 2 runs (150 atoms): 112 to 152 s each on 16 vCPUs (AMD EPYC).", "search for the weakest cut, on the learned potential PET-MAD (30 atoms): 31 s on 16 vCPUs (AMD EPYC).", "r²SCAN relaxation and single point of the cleaved cell, in our DFT code (30 atoms): 454 s on 16 vCPUs (AMD EPYC).", "r²SCAN single points of the bicrystal and the perfect crystal, in our DFT code, 2 runs (30 to 58 atoms): 200 to 361 s each on 16 vCPUs (AMD EPYC).", "PBEsol relaxation of the bulk, in our DFT code (1 atoms): 12 s on 16 vCPUs (AMD EPYC).", "PBEsol single points of the bicrystal and the perfect crystal, in our DFT code (30 atoms): 166 s on 8 vCPUs (AMD EPYC).", "PBEsol single point of the cleaved cell, in our DFT code (30 atoms): 80 s on 16 vCPUs (AMD EPYC).", "RPBE relaxation of the bulk, in our DFT code (1 atoms): 13 s on 16 vCPUs (AMD EPYC).", "RPBE single points of the bicrystal and the perfect crystal, in our DFT code (30 atoms): 203 s on 8 vCPUs (AMD EPYC).", "RPBE single point of the cleaved cell, in our DFT code (30 atoms): 88 s on 16 vCPUs (AMD EPYC)."]}